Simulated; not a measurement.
{"material": "amorphous P₀.₇Y₀.₃O₁.₆N₀.₄ on GaN", "family": "amorphous insulators on GaN and silicon carbide", "design": {"channel": "GaN", "host": "P", "guest": "Y", "share": 0.3, "nitrogen": 0.2}, "what": "one periodic stack of amorphous P₀.₇Y₀.₃O₁.₆N₀.₄ and GaN(0001), with two interfaces", "formula": "Ga120Y12H18N138O70P28", "method": "Quenched from the melt with the learned potential PET-MAD, and partly relaxed in r²SCAN with the channel's inner planes held. The barriers use this stack's line-up, HSE06 edges for the channel, and dielectric-dependent PBE0 edges for the vibrating glass. The channel is two mirrored halves, whose backs are capped with hydrogen and face each other across a gap.", "check_against_measurements": {"summary": "Barriers for holes were compared with 18 photoemission values from three groups, mostly of simple oxides on GaN. A change of insulator within one group's values was 0.63 eV off, against 1.03 eV for predicting no change, but among the metal oxides alone it was hardly better than predicting no change. Barriers for electrons failed the same check (1.6 eV off, no better than no change), and oxynitrides, the interface's own dipole and the other properties are unchecked.", "properties": {"barrier for holes": {"bar": "missed, with an error in a change of 0.63 eV, where 0.5 was allowed and predicting no change gives 1.03", "least_change_taken_as_resolved": "0.65 eV"}}, "failed": {"barrier for electrons": "an error in a change of 1.63 eV, against a bar of 0.50 and 1.60 for predicting no change"}}, "known_limit": "Against 12 measured cases on GaN and SiC, ten of this method's conduction edges were within about 0.8 eV, as often high as low. MgO's was about 3 eV too low, and that of an oxide of Al and Ti 1.5 eV too high. So a change in the barrier for electrons between insulators was no better than predicting none.", "caveats": ["By our own rule, a cell is partly crystallised if its cations' strongest Bragg peak is over half a perfect crystal's. Glassy ones have 0.15 to 0.4 of it, and some lie between.", "The hybrid's gaps of these glasses can miss those of real films by about 2 eV either way. Silica's is 9.9 eV against a measured 8.9 (Afanas'ev and Stesmans, 2000), and MgO's barriers on GaN are 2.3 eV for holes and 0.1 for electrons, against a measured 1.2 and 2.8 (Supardan and colleagues, 2019)."], "quench_ps": 13.8, "partly_crystallised": false, "strongest_bragg_peak_of_the_cations": 0.198, "barriers_ev": {"electrons": 4.074, "holes": 0.241}, "r2scan_gap_at_one_k_point_ev": 1.131, "largest_force_left_ev_angstrom": 0.101, "structure_from_learned_potential": {"lattice_angstrom": [[9.567, 5.524, 0.0], [-9.567, 5.524, 0.0], [0.0, 0.0, 47.764]], "sites_fractional": [["Ga", 0.9861, 0.4805, 0.5869], ["Ga", 0.166, 0.8343, 0.5924], ["Ga", 0.9954, 0.0159, 0.5876], ["Ga", 0.1738, 0.3388, 0.5838], ["Ga", 0.3303, 0.669, 0.5869], ["Ga", 0.3356, 0.1684, 0.5854], ["Ga", 0.4999, 0.4972, 0.5867], ["Ga", 0.6629, 0.8372, 0.5894], ["Ga", 0.4954, 0.9964, 0.585], ["Ga", 0.6653, 0.3287, 0.5888], ["Ga", 0.8317, 0.6698, 0.5819], ["Ga", 0.8356, 0.1783, 0.5854], ["N", 0.1538, 0.6612, 0.5765], ["N", 0.3252, 0.9949, 0.5743], ["N", 0.1674, 0.1671, 0.5733], ["N", 0.3388, 0.5074, 0.5737], ["N", 0.4972, 0.8308, 0.573], ["N", 0.5018, 0.3338, 0.5722], ["N", 0.6651, 0.6696, 0.5747], ["N", 0.8274, 0.0038, 0.5738], ["N", 0.6595, 0.163, 0.573], ["N", 0.8295, 0.5017, 0.5743], ["N", 0.0003, 0.8425, 0.5789], ["N", 0.0087, 0.334, 0.5704], ["Ga", 0.1647, 0.666, 0.5342], ["Ga", 0.3322, 0.9992, 0.5332], ["Ga", 0.1671, 0.1668, 0.5324], ["Ga", 0.3345, 0.5016, 0.5327], ["Ga", 0.5002, 0.8329, 0.5327], ["Ga", 0.5007, 0.3335, 0.5325], ["Ga", 0.6645, 0.6671, 0.5328], ["Ga", 0.8318, 0.0003, 0.5331], ["Ga", 0.6654, 0.1663, 0.5326], ["Ga", 0.8322, 0.4983, 0.5326], ["Ga", 0.0026, 0.8362, 0.5333], ["Ga", 0.001, 0.3333, 0.5311], ["N", 0.0, 0.5, 0.5197], ["N", 0.1667, 0.8333, 0.5197], ["N", 0.0, 0.0, 0.5197], ["N", 0.1667, 0.3333, 0.5197], ["N", 0.3333, 0.6667, 0.5197], ["N", 0.3333, 0.1667, 0.5197], ["N", 0.5, 0.5, 0.5197], ["N", 0.6667, 0.8333, 0.5197], ["N", 0.5, 0.0, 0.5197], ["N", 0.6667, 0.3333, 0.5197], ["N", 0.8333, 0.6667, 0.5197], ["N", 0.8333, 0.1667, 0.5197], ["Ga", 0.0, 0.5, 0.4787], ["Ga", 0.1667, 0.8333, 0.4787], ["Ga", 0.0, 0.0, 0.4787], ["Ga", 0.1667, 0.3333, 0.4787], ["Ga", 0.3333, 0.6667, 0.4787], ["Ga", 0.3333, 0.1667, 0.4787], ["Ga", 0.5, 0.5, 0.4787], ["Ga", 0.6667, 0.8333, 0.4787], ["Ga", 0.5, 0.0, 0.4787], ["Ga", 0.6667, 0.3333, 0.4787], ["Ga", 0.8333, 0.6667, 0.4787], ["Ga", 0.8333, 0.1667, 0.4787], ["N", 0.1667, 0.6667, 0.4653], ["N", 0.3333, 1.0, 0.4653], ["N", 0.1667, 0.1667, 0.4653], ["N", 0.3333, 0.5, 0.4653], ["N", 0.5, 0.8333, 0.4653], ["N", 0.5, 0.3333, 0.4653], ["N", 0.6667, 0.6667, 0.4653], ["N", 0.8333, 1.0, 0.4653], ["N", 0.6667, 0.1667, 0.4653], ["N", 0.8333, 0.5, 0.4653], ["N", 0.0, 0.8333, 0.4653], ["N", 1.0, 0.3333, 0.4653], ["Ga", 0.1667, 0.6667, 0.4243], ["Ga", 0.3333, 1.0, 0.4243], ["Ga", 0.1667, 0.1667, 0.4243], ["Ga", 0.3333, 0.5, 0.4243], ["Ga", 0.5, 0.8333, 0.4243], ["Ga", 0.5, 0.3333, 0.4243], ["Ga", 0.6667, 0.6667, 0.4243], ["Ga", 0.8333, 1.0, 0.4243], ["Ga", 0.6667, 0.1667, 0.4243], ["Ga", 0.8333, 0.5, 0.4243], ["Ga", 0.0, 0.8333, 0.4243], ["Ga", 1.0, 0.3333, 0.4243], ["N", 0.0, 0.5, 0.4109], ["N", 0.1667, 0.8333, 0.4109], ["N", 0.0, 0.0, 0.4109], ["N", 0.1667, 0.3333, 0.4109], ["N", 0.3333, 0.6667, 0.4109], ["N", 0.3333, 0.1667, 0.4109], ["N", 0.5, 0.5, 0.4109], ["N", 0.6667, 0.8333, 0.4109], ["N", 0.5, 0.0, 0.4109], ["N", 0.6667, 0.3333, 0.4109], ["N", 0.8333, 0.6667, 0.4109], ["N", 0.8333, 0.1667, 0.4109], ["Ga", 0.0, 0.5, 0.3699], ["Ga", 0.1667, 0.8333, 0.3699], ["Ga", 0.0, 0.0, 0.3699], ["Ga", 0.1667, 0.3333, 0.3699], ["Ga", 0.3333, 0.6667, 0.3699], ["Ga", 0.3333, 0.1667, 0.3699], ["Ga", 0.5, 0.5, 0.3699], ["Ga", 0.6667, 0.8333, 0.3699], ["Ga", 0.5, 0.0, 0.3699], ["Ga", 0.6667, 0.3333, 0.3699], ["Ga", 0.8333, 0.6667, 0.3699], ["Ga", 0.8333, 0.1667, 0.3699], ["N", 0.1667, 0.6667, 0.3565], ["N", 0.3333, 1.0, 0.3565], ["N", 0.1667, 0.1667, 0.3565], ["N", 0.3333, 0.5, 0.3565], ["N", 0.5, 0.8333, 0.3565], ["N", 0.5, 0.3333, 0.3565], ["N", 0.6667, 0.6667, 0.3565], ["N", 0.8333, 1.0, 0.3565], ["N", 0.6667, 0.1667, 0.3565], ["N", 0.8333, 0.5, 0.3565], ["N", 0.0, 0.8333, 0.3565], ["N", 1.0, 0.3333, 0.3565], ["H", 0.3333, 1.0, 0.3352], ["H", 0.1667, 0.1667, 0.3352], ["H", 0.3333, 0.5, 0.3352], ["H", 0.5, 0.8333, 0.3352], ["H", 0.6667, 0.6667, 0.3352], ["H", 0.6667, 0.1667, 0.3352], ["H", 0.8333, 0.5, 0.3352], ["H", 0.0, 0.8333, 0.3352], ["H", 1.0, 0.3333, 0.3352], ["Ga", 0.0137, 0.506, 0.0014], ["Ga", 0.1669, 0.8363, 0.0007], ["Ga", 0.9991, 0.0023, 0.0059], ["Ga", 0.1685, 0.3327, 0.0001], ["Ga", 0.337, 0.6731, 0.9987], ["Ga", 0.3356, 0.1672, 0.0029], ["Ga", 0.5113, 0.4966, 0.9958], ["Ga", 0.6691, 0.8452, 0.9967], ["Ga", 0.4969, 0.0033, 0.0027], ["Ga", 0.6747, 0.3488, 0.9989], ["Ga", 0.8168, 0.648, 0.9987], ["Ga", 0.8311, 0.186, 0.0008], ["N", 0.1732, 0.6745, 0.0142], ["N", 0.3295, 0.0001, 0.0153], ["N", 0.1662, 0.1653, 0.0151], ["N", 0.3359, 0.5041, 0.0115], ["N", 0.5039, 0.8375, 0.0127], ["N", 0.4995, 0.3325, 0.0147], ["N", 0.6656, 0.6783, 0.0117], ["N", 0.8344, 0.0123, 0.0109], ["N", 0.6609, 0.1713, 0.014], ["N", 0.8476, 0.5042, 0.0151], ["N", 0.9911, 0.828, 0.0105], ["N", 0.0054, 0.3348, 0.0142], ["Ga", 0.1678, 0.6671, 0.0546], ["Ga", 0.333, 0.0003, 0.0554], ["Ga", 0.1682, 0.1683, 0.0557], ["Ga", 0.3348, 0.5013, 0.0529], ["Ga", 0.5002, 0.8326, 0.054], ["Ga", 0.5009, 0.3346, 0.0546], ["Ga", 0.6652, 0.6677, 0.0531], ["Ga", 0.8311, 0.0009, 0.0544], ["Ga", 0.6655, 0.1681, 0.0547], ["Ga", 0.8349, 0.4999, 0.0548], ["Ga", 0.9985, 0.8302, 0.0543], ["Ga", 0.0013, 0.3338, 0.0548], ["N", 0.0, 0.5, 0.0678], ["N", 0.1667, 0.8333, 0.0678], ["N", 0.0, 0.0, 0.0678], ["N", 0.1667, 0.3333, 0.0678], ["N", 0.3333, 0.6667, 0.0678], ["N", 0.3333, 0.1667, 0.0678], ["N", 0.5, 0.5, 0.0678], ["N", 0.6667, 0.8333, 0.0678], ["N", 0.5, 0.0, 0.0678], ["N", 0.6667, 0.3333, 0.0678], ["N", 0.8333, 0.6667, 0.0678], ["N", 0.8333, 0.1667, 0.0678], ["Ga", 0.0, 0.5, 0.1088], ["Ga", 0.1667, 0.8333, 0.1088], ["Ga", 0.0, 0.0, 0.1088], ["Ga", 0.1667, 0.3333, 0.1088], ["Ga", 0.3333, 0.6667, 0.1088], ["Ga", 0.3333, 0.1667, 0.1088], ["Ga", 0.5, 0.5, 0.1088], ["Ga", 0.6667, 0.8333, 0.1088], ["Ga", 0.5, 0.0, 0.1088], ["Ga", 0.6667, 0.3333, 0.1088], ["Ga", 0.8333, 0.6667, 0.1088], ["Ga", 0.8333, 0.1667, 0.1088], ["N", 0.1667, 0.6667, 0.1222], ["N", 0.3333, 1.0, 0.1222], ["N", 0.1667, 0.1667, 0.1222], ["N", 0.3333, 0.5, 0.1222], ["N", 0.5, 0.8333, 0.1222], ["N", 0.5, 0.3333, 0.1222], ["N", 0.6667, 0.6667, 0.1222], ["N", 0.8333, 1.0, 0.1222], ["N", 0.6667, 0.1667, 0.1222], ["N", 0.8333, 0.5, 0.1222], ["N", 0.0, 0.8333, 0.1222], ["N", 1.0, 0.3333, 0.1222], ["Ga", 0.1667, 0.6667, 0.1631], ["Ga", 0.3333, 1.0, 0.1631], ["Ga", 0.1667, 0.1667, 0.1631], ["Ga", 0.3333, 0.5, 0.1631], ["Ga", 0.5, 0.8333, 0.1631], ["Ga", 0.5, 0.3333, 0.1631], ["Ga", 0.6667, 0.6667, 0.1631], ["Ga", 0.8333, 1.0, 0.1631], ["Ga", 0.6667, 0.1667, 0.1631], ["Ga", 0.8333, 0.5, 0.1631], ["Ga", 0.0, 0.8333, 0.1631], ["Ga", 1.0, 0.3333, 0.1631], ["N", 0.0, 0.5, 0.1765], ["N", 0.1667, 0.8333, 0.1765], ["N", 0.0, 0.0, 0.1765], ["N", 0.1667, 0.3333, 0.1765], ["N", 0.3333, 0.6667, 0.1765], ["N", 0.3333, 0.1667, 0.1765], ["N", 0.5, 0.5, 0.1765], ["N", 0.6667, 0.8333, 0.1765], ["N", 0.5, 0.0, 0.1765], ["N", 0.6667, 0.3333, 0.1765], ["N", 0.8333, 0.6667, 0.1765], ["N", 0.8333, 0.1667, 0.1765], ["Ga", 0.0, 0.5, 0.2175], ["Ga", 0.1667, 0.8333, 0.2175], ["Ga", 0.0, 0.0, 0.2175], ["Ga", 0.1667, 0.3333, 0.2175], ["Ga", 0.3333, 0.6667, 0.2175], ["Ga", 0.3333, 0.1667, 0.2175], ["Ga", 0.5, 0.5, 0.2175], ["Ga", 0.6667, 0.8333, 0.2175], ["Ga", 0.5, 0.0, 0.2175], ["Ga", 0.6667, 0.3333, 0.2175], ["Ga", 0.8333, 0.6667, 0.2175], ["Ga", 0.8333, 0.1667, 0.2175], ["N", 0.1667, 0.6667, 0.2309], ["N", 0.3333, 1.0, 0.2309], ["N", 0.1667, 0.1667, 0.2309], ["N", 0.3333, 0.5, 0.2309], ["N", 0.5, 0.8333, 0.2309], ["N", 0.5, 0.3333, 0.2309], ["N", 0.6667, 0.6667, 0.2309], ["N", 0.8333, 1.0, 0.2309], ["N", 0.6667, 0.1667, 0.2309], ["N", 0.8333, 0.5, 0.2309], ["N", 0.0, 0.8333, 0.2309], ["N", 1.0, 0.3333, 0.2309], ["H", 0.3333, 1.0, 0.2523], ["H", 0.1667, 0.1667, 0.2523], ["H", 0.3333, 0.5, 0.2523], ["H", 0.5, 0.8333, 0.2523], ["H", 0.6667, 0.6667, 0.2523], ["H", 0.6667, 0.1667, 0.2523], ["H", 0.8333, 0.5, 0.2523], ["H", 0.0, 0.8333, 0.2523], ["H", 1.0, 0.3333, 0.2523], ["N", 0.6913, 0.0625, 0.9162], ["P", 0.8512, 0.9594, 0.7998], ["O", 0.1632, 0.8057, 0.6882], ["Y", 0.1659, 0.8226, 0.7342], ["Y", 0.2187, 0.6942, 0.876], ["P", 0.0884, 0.9088, 0.8819], ["P", 0.8555, 0.5497, 0.6743], ["O", 0.2499, 0.6608, 0.8272], ["O", 0.4968, 0.7282, 0.7455], ["O", 0.8852, 0.0258, 0.6802], ["Y", 0.3028, 0.476, 0.8373], ["O", 0.6681, 0.2786, 0.7815], ["N", 0.6785, 0.4989, 0.9739], ["N", 0.6489, 0.3968, 0.8441], ["O", 0.04, 0.0056, 0.867], ["P", 0.9571, 0.4619, 0.7224], ["P", 0.8433, 0.2912, 0.6447], ["Y", 0.8035, 0.8418, 0.8727], ["N", 0.8271, 0.8961, 0.7682], ["O", 0.8055, 0.293, 0.97], ["O", 0.6623, 0.6224, 0.8663], ["N", 0.3087, 0.2864, 0.9182], ["O", 0.5198, 0.5084, 0.8235], ["P", 0.4223, 0.6065, 0.7671], ["O", 0.158, 0.3279, 0.8707], ["O", 0.4327, 0.9094, 0.8105], ["O", 0.2013, 0.8658, 0.9625], ["O", 0.2419, 0.4984, 0.9277], ["O", 0.0074, 0.2217, 0.7675], ["O", 0.72, 0.5469, 0.6732], ["P", 0.7979, 0.1997, 0.9009], ["O", 0.9868, 0.2992, 0.6551], ["N", 0.0736, 0.0805, 0.7137], ["P", 0.6819, 0.4638, 0.9402], ["P", 0.8248, 0.7565, 0.7571], ["O", 0.809, 0.8629, 0.8248], ["N", 0.3164, 0.713, 0.959], ["O", 0.0464, 0.4746, 0.787], ["O", 0.7768, 0.6389, 0.7792], ["N", 0.0496, 0.9341, 0.6633], ["O", 0.6879, 0.9011, 0.9578], ["P", 0.5717, 0.4821, 0.8525], ["P", 0.3334, 0.8675, 0.9504], ["O", 0.4639, 0.3186, 0.6673], ["P", 0.1864, 0.5854, 0.9405], ["N", 0.1975, 0.1479, 0.763], ["O", 0.4937, 0.1612, 0.8704], ["O", 0.344, 0.198, 0.6235], ["P", 0.0221, 0.3325, 0.8639], ["Y", 0.6501, 0.9276, 0.6634], ["P", 0.0725, 0.2386, 0.6401], ["O", 0.6, 0.3361, 0.7366], ["O", 0.2835, 0.0461, 0.7263], ["O", 0.133, 0.1944, 0.6645], ["O", 0.5787, 0.3066, 0.9359], ["O", 0.185, 0.8739, 0.8657], ["N", 0.8389, 0.4944, 0.9349], ["N", 0.8577, 0.3227, 0.6123], ["O", 0.7021, 0.2044, 0.8375], ["Y", 0.5343, 0.4473, 0.7045], ["Y", 0.4065, 0.1365, 0.9133], ["O", 0.969, 0.7893, 0.7467], ["O", 0.9509, 0.3291, 0.7124], ["P", 0.6909, 0.283, 0.7494], ["O", 0.4802, 0.5105, 0.7658], ["O", 0.1856, 0.3568, 0.6232], ["O", 0.2641, 0.5193, 0.76], ["Y", 0.4463, 0.5422, 0.907], ["O", 0.4119, 0.4449, 0.9611], ["P", 0.1504, 0.5719, 0.7664], ["Y", 0.0844, 0.1573, 0.9033], ["Y", 0.8551, 0.2656, 0.8014], ["P", 0.1024, 0.8263, 0.6619], ["O", 0.5226, 0.6488, 0.6974], ["O", 0.8722, 0.9799, 0.9188], ["O", 0.3539, 0.9047, 0.9196], ["O", 0.4905, 0.4642, 0.6247], ["O", 0.1556, 0.2666, 0.9626], ["O", 0.781, 0.0479, 0.7997], ["P", 0.3541, 0.839, 0.6392], ["Y", 0.8757, 0.1011, 0.7298], ["O", 0.6296, 0.8056, 0.9077], ["O", 0.6704, 0.8996, 0.7129], ["N", 0.0511, 0.4909, 0.9615], ["O", 0.9492, 0.7778, 0.8887], ["O", 0.3272, 0.7013, 0.625], ["O", 0.327, 0.18, 0.9641], ["P", 0.302, 0.2964, 0.9507], ["O", 0.9118, 0.3103, 0.9232], ["N", 0.1002, 0.5803, 0.7358], ["O", 0.466, 0.9858, 0.9645], ["O", 0.4141, 0.8502, 0.668], ["O", 0.6449, 0.5533, 0.9222], ["N", 0.9125, 0.55, 0.7037], ["O", 0.7279, 0.1537, 0.6548], ["O", 0.6067, 0.3186, 0.6257], ["P", 0.6371, 0.2571, 0.8582], ["O", 0.4349, 0.4047, 0.869], ["O", 0.0118, 0.3201, 0.8322], ["O", 0.4316, 0.6766, 0.7958], ["N", 0.7129, 0.6945, 0.731], ["O", 0.7331, 0.2863, 0.8874], ["O", 0.4707, 0.9671, 0.6232], ["O", 0.1674, 0.0032, 0.9075], ["P", 0.1176, 0.1949, 0.7832], ["O", 0.6946, 0.1571, 0.7387], ["Y", 0.6076, 0.4431, 0.7903], ["P", 0.4769, 0.3255, 0.636], ["P", 0.6103, 0.7458, 0.7208], ["O", 0.1384, 0.6507, 0.9187], ["O", 0.2162, 0.3131, 0.8023], ["P", 0.8961, 0.4034, 0.9468], ["O", 0.3261, 0.292, 0.7188], ["O", 0.964, 0.673, 0.6543], ["O", 0.9783, 0.1135, 0.6214], ["O", 0.018, 0.066, 0.8037], ["O", 0.6728, 0.8475, 0.6265], ["O", 0.8482, 0.4116, 0.7485], ["O", 0.366, 0.6191, 0.8732], ["P", 0.7177, 0.9361, 0.9261], ["P", 0.2273, 0.1469, 0.7307], ["N", 0.903, 0.1907, 0.8792], ["P", 0.0328, 0.044, 0.6816], ["P", 0.3347, 0.7638, 0.8039], ["O", 0.845, 0.4167, 0.6591], ["N", 0.2053, 0.8452, 0.6346], ["O", 0.0392, 0.4727, 0.8721], ["N", 0.2437, 0.7346, 0.7753]]}, "structure_after_r2scan": {"lattice_angstrom": [[9.567, 5.524, 0.0], [-9.567, 5.524, 0.0], [0.0, 0.0, 47.764]], "sites_fractional": [["Ga", 0.9872, 0.4774, 0.588], ["Ga", 0.1685, 0.831, 0.5929], ["Ga", 0.9961, 0.0122, 0.588], ["Ga", 0.1735, 0.3354, 0.5847], ["Ga", 0.3318, 0.666, 0.5868], ["Ga", 0.3356, 0.1658, 0.5855], ["Ga", 0.5006, 0.4947, 0.5873], ["Ga", 0.6637, 0.8346, 0.5897], ["Ga", 0.4964, 0.9944, 0.5851], ["Ga", 0.6647, 0.3262, 0.5888], ["Ga", 0.8323, 0.6673, 0.5827], ["Ga", 0.8372, 0.1764, 0.5859], ["N", 0.1553, 0.6588, 0.5764], ["N", 0.3259, 0.9929, 0.5742], ["N", 0.1678, 0.1649, 0.5733], ["N", 0.3388, 0.5035, 0.574], ["N", 0.4985, 0.8289, 0.5728], ["N", 0.5019, 0.3318, 0.5722], ["N", 0.6657, 0.6667, 0.5747], ["N", 0.8283, 0.0018, 0.5739], ["N", 0.661, 0.1618, 0.5732], ["N", 0.8305, 0.4989, 0.5747], ["N", 0.002, 0.8395, 0.5787], ["N", 0.0101, 0.3323, 0.5704], ["Ga", 0.1645, 0.6655, 0.5345], ["Ga", 0.3321, 0.9989, 0.5334], ["Ga", 0.167, 0.1667, 0.5327], ["Ga", 0.3343, 0.501, 0.533], ["Ga", 0.5005, 0.8328, 0.5328], ["Ga", 0.5006, 0.3333, 0.5326], ["Ga", 0.6647, 0.6668, 0.5332], ["Ga", 0.8318, 0.0002, 0.5334], ["Ga", 0.6655, 0.1661, 0.5328], ["Ga", 0.8325, 0.4981, 0.533], ["Ga", 0.0029, 0.8361, 0.5338], ["Ga", 0.0014, 0.3333, 0.5314], ["N", 0.0, 0.5, 0.5197], ["N", 0.1667, 0.8333, 0.5197], ["N", 0.0, 0.0, 0.5197], ["N", 0.1667, 0.3333, 0.5197], ["N", 0.3333, 0.6667, 0.5197], ["N", 0.3333, 0.1667, 0.5197], ["N", 0.5, 0.5, 0.5197], ["N", 0.6667, 0.8333, 0.5197], ["N", 0.5, 0.0, 0.5197], ["N", 0.6667, 0.3333, 0.5197], ["N", 0.8333, 0.6667, 0.5197], ["N", 0.8333, 0.1667, 0.5197], ["Ga", 0.0, 0.5, 0.4787], ["Ga", 0.1667, 0.8333, 0.4787], ["Ga", 0.0, 0.0, 0.4787], ["Ga", 0.1667, 0.3333, 0.4787], ["Ga", 0.3333, 0.6667, 0.4787], ["Ga", 0.3333, 0.1667, 0.4787], ["Ga", 0.5, 0.5, 0.4787], ["Ga", 0.6667, 0.8333, 0.4787], ["Ga", 0.5, 0.0, 0.4787], ["Ga", 0.6667, 0.3333, 0.4787], ["Ga", 0.8333, 0.6667, 0.4787], ["Ga", 0.8333, 0.1667, 0.4787], ["N", 0.1667, 0.6667, 0.4653], ["N", 0.3333, 1.0, 0.4653], ["N", 0.1667, 0.1667, 0.4653], ["N", 0.3333, 0.5, 0.4653], ["N", 0.5, 0.8333, 0.4653], ["N", 0.5, 0.3333, 0.4653], ["N", 0.6667, 0.6667, 0.4653], ["N", 0.8333, 1.0, 0.4653], ["N", 0.6667, 0.1667, 0.4653], ["N", 0.8333, 0.5, 0.4653], ["N", 0.0, 0.8333, 0.4653], ["N", 1.0, 0.3333, 0.4653], ["Ga", 0.1667, 0.6667, 0.4243], ["Ga", 0.3333, 1.0, 0.4243], ["Ga", 0.1667, 0.1667, 0.4243], ["Ga", 0.3333, 0.5, 0.4243], ["Ga", 0.5, 0.8333, 0.4243], ["Ga", 0.5, 0.3333, 0.4243], ["Ga", 0.6667, 0.6667, 0.4243], ["Ga", 0.8333, 1.0, 0.4243], ["Ga", 0.6667, 0.1667, 0.4243], ["Ga", 0.8333, 0.5, 0.4243], ["Ga", 0.0, 0.8333, 0.4243], ["Ga", 1.0, 0.3333, 0.4243], ["N", 0.0, 0.5, 0.4109], ["N", 0.1667, 0.8333, 0.4109], ["N", 0.0, 0.0, 0.4109], ["N", 0.1667, 0.3333, 0.4109], ["N", 0.3333, 0.6667, 0.4109], ["N", 0.3333, 0.1667, 0.4109], ["N", 0.5, 0.5, 0.4109], ["N", 0.6667, 0.8333, 0.4109], ["N", 0.5, 0.0, 0.4109], ["N", 0.6667, 0.3333, 0.4109], ["N", 0.8333, 0.6667, 0.4109], ["N", 0.8333, 0.1667, 0.4109], ["Ga", 0.0, 0.5, 0.3699], ["Ga", 0.1667, 0.8333, 0.3699], ["Ga", 0.0, 0.0, 0.3699], ["Ga", 0.1667, 0.3333, 0.3699], ["Ga", 0.3333, 0.6667, 0.3699], ["Ga", 0.3333, 0.1667, 0.3699], ["Ga", 0.5, 0.5, 0.3699], ["Ga", 0.6667, 0.8333, 0.3699], ["Ga", 0.5, 0.0, 0.3699], ["Ga", 0.6667, 0.3333, 0.3699], ["Ga", 0.8333, 0.6667, 0.3699], ["Ga", 0.8333, 0.1667, 0.3699], ["N", 0.1667, 0.6667, 0.3565], ["N", 0.3333, 1.0, 0.3565], ["N", 0.1667, 0.1667, 0.3565], ["N", 0.3333, 0.5, 0.3565], ["N", 0.5, 0.8333, 0.3565], ["N", 0.5, 0.3333, 0.3565], ["N", 0.6667, 0.6667, 0.3565], ["N", 0.8333, 1.0, 0.3565], ["N", 0.6667, 0.1667, 0.3565], ["N", 0.8333, 0.5, 0.3565], ["N", 0.0, 0.8333, 0.3565], ["N", 1.0, 0.3333, 0.3565], ["H", 0.3333, 1.0, 0.3352], ["H", 0.1667, 0.1667, 0.3352], ["H", 0.3333, 0.5, 0.3352], ["H", 0.5, 0.8333, 0.3352], ["H", 0.6667, 0.6667, 0.3352], ["H", 0.6667, 0.1667, 0.3352], ["H", 0.8333, 0.5, 0.3352], ["H", 0.0, 0.8333, 0.3352], ["H", 1.0, 0.3333, 0.3352], ["Ga", 0.0154, 0.5066, 0.0007], ["Ga", 0.1696, 0.8373, 0.0], ["Ga", 0.0013, 0.004, 0.0053], ["Ga", 0.1692, 0.3328, 0.0009], ["Ga", 0.3389, 0.6741, 0.9983], ["Ga", 0.3358, 0.1661, 0.0035], ["Ga", 0.5115, 0.4932, 0.9949], ["Ga", 0.6701, 0.8423, 0.9964], ["Ga", 0.4991, 0.0032, 0.0031], ["Ga", 0.6765, 0.3483, 0.9988], ["Ga", 0.8168, 0.647, 0.9982], ["Ga", 0.8328, 0.1857, 0.0008], ["N", 0.1744, 0.6749, 0.014], ["N", 0.3309, 0.9995, 0.0156], ["N", 0.1672, 0.1656, 0.0159], ["N", 0.3371, 0.5045, 0.0114], ["N", 0.506, 0.8369, 0.013], ["N", 0.5007, 0.3319, 0.0148], ["N", 0.6657, 0.6759, 0.0118], ["N", 0.8349, 0.0115, 0.0109], ["N", 0.663, 0.1716, 0.0142], ["N", 0.8493, 0.5043, 0.0149], ["N", 0.9931, 0.8288, 0.0102], ["N", 0.0063, 0.3359, 0.0144], ["Ga", 0.1678, 0.6672, 0.0543], ["Ga", 0.333, 1.0, 0.0554], ["Ga", 0.168, 0.168, 0.0559], ["Ga", 0.3352, 0.5017, 0.0527], ["Ga", 0.5004, 0.8323, 0.0538], ["Ga", 0.501, 0.3347, 0.0544], ["Ga", 0.665, 0.6673, 0.0529], ["Ga", 0.8311, 0.0009, 0.054], ["Ga", 0.6657, 0.1683, 0.0546], ["Ga", 0.8354, 0.5002, 0.0546], ["Ga", 0.9985, 0.8301, 0.0537], ["Ga", 0.0013, 0.3341, 0.0547], ["N", 0.0, 0.5, 0.0678], ["N", 0.1667, 0.8333, 0.0678], ["N", 0.0, 0.0, 0.0678], ["N", 0.1667, 0.3333, 0.0678], ["N", 0.3333, 0.6667, 0.0678], ["N", 0.3333, 0.1667, 0.0678], ["N", 0.5, 0.5, 0.0678], ["N", 0.6667, 0.8333, 0.0678], ["N", 0.5, 0.0, 0.0678], ["N", 0.6667, 0.3333, 0.0678], ["N", 0.8333, 0.6667, 0.0678], ["N", 0.8333, 0.1667, 0.0678], ["Ga", 0.0, 0.5, 0.1088], ["Ga", 0.1667, 0.8333, 0.1088], ["Ga", 0.0, 0.0, 0.1088], ["Ga", 0.1667, 0.3333, 0.1088], ["Ga", 0.3333, 0.6667, 0.1088], ["Ga", 0.3333, 0.1667, 0.1088], ["Ga", 0.5, 0.5, 0.1088], ["Ga", 0.6667, 0.8333, 0.1088], ["Ga", 0.5, 0.0, 0.1088], ["Ga", 0.6667, 0.3333, 0.1088], ["Ga", 0.8333, 0.6667, 0.1088], ["Ga", 0.8333, 0.1667, 0.1088], ["N", 0.1667, 0.6667, 0.1222], ["N", 0.3333, 1.0, 0.1222], ["N", 0.1667, 0.1667, 0.1222], ["N", 0.3333, 0.5, 0.1222], ["N", 0.5, 0.8333, 0.1222], ["N", 0.5, 0.3333, 0.1222], ["N", 0.6667, 0.6667, 0.1222], ["N", 0.8333, 1.0, 0.1222], ["N", 0.6667, 0.1667, 0.1222], ["N", 0.8333, 0.5, 0.1222], ["N", 0.0, 0.8333, 0.1222], ["N", 1.0, 0.3333, 0.1222], ["Ga", 0.1667, 0.6667, 0.1631], ["Ga", 0.3333, 1.0, 0.1631], ["Ga", 0.1667, 0.1667, 0.1631], ["Ga", 0.3333, 0.5, 0.1631], ["Ga", 0.5, 0.8333, 0.1631], ["Ga", 0.5, 0.3333, 0.1631], ["Ga", 0.6667, 0.6667, 0.1631], ["Ga", 0.8333, 1.0, 0.1631], ["Ga", 0.6667, 0.1667, 0.1631], ["Ga", 0.8333, 0.5, 0.1631], ["Ga", 0.0, 0.8333, 0.1631], ["Ga", 1.0, 0.3333, 0.1631], ["N", 0.0, 0.5, 0.1765], ["N", 0.1667, 0.8333, 0.1765], ["N", 0.0, 0.0, 0.1765], ["N", 0.1667, 0.3333, 0.1765], ["N", 0.3333, 0.6667, 0.1765], ["N", 0.3333, 0.1667, 0.1765], ["N", 0.5, 0.5, 0.1765], ["N", 0.6667, 0.8333, 0.1765], ["N", 0.5, 0.0, 0.1765], ["N", 0.6667, 0.3333, 0.1765], ["N", 0.8333, 0.6667, 0.1765], ["N", 0.8333, 0.1667, 0.1765], ["Ga", 0.0, 0.5, 0.2175], ["Ga", 0.1667, 0.8333, 0.2175], ["Ga", 0.0, 0.0, 0.2175], ["Ga", 0.1667, 0.3333, 0.2175], ["Ga", 0.3333, 0.6667, 0.2175], ["Ga", 0.3333, 0.1667, 0.2175], ["Ga", 0.5, 0.5, 0.2175], ["Ga", 0.6667, 0.8333, 0.2175], ["Ga", 0.5, 0.0, 0.2175], ["Ga", 0.6667, 0.3333, 0.2175], ["Ga", 0.8333, 0.6667, 0.2175], ["Ga", 0.8333, 0.1667, 0.2175], ["N", 0.1667, 0.6667, 0.2309], ["N", 0.3333, 1.0, 0.2309], ["N", 0.1667, 0.1667, 0.2309], ["N", 0.3333, 0.5, 0.2309], ["N", 0.5, 0.8333, 0.2309], ["N", 0.5, 0.3333, 0.2309], ["N", 0.6667, 0.6667, 0.2309], ["N", 0.8333, 1.0, 0.2309], ["N", 0.6667, 0.1667, 0.2309], ["N", 0.8333, 0.5, 0.2309], ["N", 0.0, 0.8333, 0.2309], ["N", 1.0, 0.3333, 0.2309], ["H", 0.3333, 1.0, 0.2523], ["H", 0.1667, 0.1667, 0.2523], ["H", 0.3333, 0.5, 0.2523], ["H", 0.5, 0.8333, 0.2523], ["H", 0.6667, 0.6667, 0.2523], ["H", 0.6667, 0.1667, 0.2523], ["H", 0.8333, 0.5, 0.2523], ["H", 0.0, 0.8333, 0.2523], ["H", 1.0, 0.3333, 0.2523], ["N", 0.7049, 0.0521, 0.9182], ["P", 0.8527, 0.9282, 0.8008], ["O", 0.1665, 0.7879, 0.6875], ["Y", 0.1671, 0.7919, 0.7341], ["Y", 0.2351, 0.6776, 0.8759], ["P", 0.0903, 0.8803, 0.8795], ["P", 0.8609, 0.5291, 0.6758], ["O", 0.2537, 0.6502, 0.8271], ["O", 0.5153, 0.7067, 0.7489], ["O", 0.8889, 0.0081, 0.6805], ["Y", 0.2869, 0.455, 0.8328], ["O", 0.6778, 0.2618, 0.7816], ["N", 0.6787, 0.4959, 0.9739], ["N", 0.6594, 0.371, 0.8444], ["O", 0.0323, 0.9687, 0.8646], ["P", 0.9675, 0.4365, 0.7223], ["P", 0.8445, 0.2742, 0.6451], ["Y", 0.798, 0.8002, 0.8735], ["N", 0.8318, 0.8644, 0.7694], ["O", 0.8093, 0.294, 0.9703], ["O", 0.6473, 0.5843, 0.8663], ["N", 0.2884, 0.2665, 0.9195], ["O", 0.4853, 0.4374, 0.8291], ["P", 0.435, 0.5801, 0.7691], ["O", 0.166, 0.3049, 0.8695], ["O", 0.4472, 0.8911, 0.8087], ["O", 0.2097, 0.8714, 0.9622], ["O", 0.2487, 0.5045, 0.9269], ["O", 0.0109, 0.1897, 0.7679], ["O", 0.7285, 0.5323, 0.676], ["P", 0.8064, 0.1879, 0.9021], ["O", 0.9874, 0.2831, 0.6559], ["N", 0.0802, 0.0566, 0.7132], ["P", 0.6828, 0.4622, 0.94], ["P", 0.8292, 0.7237, 0.7589], ["O", 0.8062, 0.8302, 0.8256], ["N", 0.3193, 0.7155, 0.959], ["O", 0.0653, 0.4496, 0.7869], ["O", 0.7804, 0.6088, 0.7816], ["N", 0.0452, 0.9108, 0.6624], ["O", 0.6932, 0.8789, 0.9573], ["P", 0.5657, 0.4346, 0.856], ["P", 0.3423, 0.8736, 0.9501], ["O", 0.4661, 0.3108, 0.6674], ["P", 0.1915, 0.5896, 0.94], ["N", 0.1908, 0.1026, 0.7634], ["O", 0.5035, 0.1243, 0.8674], ["O", 0.3466, 0.193, 0.6234], ["P", 0.0326, 0.3173, 0.8647], ["Y", 0.6562, 0.9089, 0.6651], ["P", 0.0737, 0.2239, 0.6407], ["O", 0.6125, 0.3002, 0.7335], ["O", 0.2865, 0.015, 0.7258], ["O", 0.1346, 0.1755, 0.6642], ["O", 0.5749, 0.3065, 0.9352], ["O", 0.183, 0.8419, 0.863], ["N", 0.8382, 0.4894, 0.9348], ["N", 0.8647, 0.3186, 0.6133], ["O", 0.7216, 0.1831, 0.8372], ["Y", 0.5398, 0.4205, 0.7071], ["Y", 0.4132, 0.1453, 0.9082], ["O", 0.973, 0.7541, 0.7487], ["O", 0.9546, 0.3015, 0.712], ["P", 0.7038, 0.2595, 0.7497], ["O", 0.4912, 0.4826, 0.7689], ["O", 0.1853, 0.3442, 0.6239], ["O", 0.2799, 0.4951, 0.7596], ["Y", 0.4396, 0.5137, 0.9065], ["O", 0.4054, 0.4326, 0.9608], ["P", 0.1656, 0.5464, 0.7657], ["Y", 0.0802, 0.1243, 0.9], ["Y", 0.8658, 0.239, 0.8005], ["P", 0.1012, 0.8049, 0.6617], ["O", 0.5217, 0.6169, 0.7004], ["O", 0.8726, 0.9521, 0.9176], ["O", 0.3676, 0.9129, 0.9197], ["O", 0.4931, 0.4595, 0.6251], ["O", 0.1478, 0.262, 0.9643], ["O", 0.786, 0.0198, 0.8004], ["P", 0.3589, 0.8308, 0.6389], ["Y", 0.8813, 0.0702, 0.7313], ["O", 0.6266, 0.7918, 0.9066], ["O", 0.678, 0.869, 0.7138], ["N", 0.0544, 0.4928, 0.9609], ["O", 0.9553, 0.7519, 0.8893], ["O", 0.3348, 0.694, 0.6247], ["O", 0.317, 0.1704, 0.9654], ["P", 0.2893, 0.2831, 0.9516], ["O", 0.9144, 0.3056, 0.9237], ["N", 0.1131, 0.5512, 0.7353], ["O", 0.4749, 0.9859, 0.9653], ["O", 0.4212, 0.842, 0.6674], ["O", 0.6501, 0.5582, 0.9232], ["N", 0.9318, 0.5329, 0.7037], ["O", 0.7303, 0.1303, 0.6523], ["O", 0.609, 0.3139, 0.6256], ["P", 0.6481, 0.2287, 0.8571], ["O", 0.4618, 0.3473, 0.8788], ["O", 0.0203, 0.3089, 0.8328], ["O", 0.4332, 0.6433, 0.7979], ["N", 0.7186, 0.6617, 0.7325], ["O", 0.7355, 0.2657, 0.8875], ["O", 0.4684, 0.9614, 0.6227], ["O", 0.178, 0.9871, 0.9032], ["P", 0.1186, 0.1585, 0.7836], ["O", 0.7123, 0.1315, 0.7421], ["Y", 0.614, 0.4161, 0.7954], ["P", 0.479, 0.3202, 0.6363], ["P", 0.6176, 0.7161, 0.7228], ["O", 0.1456, 0.6559, 0.918], ["O", 0.218, 0.2798, 0.8017], ["P", 0.8985, 0.4008, 0.9465], ["O", 0.3336, 0.2638, 0.7216], ["O", 0.9666, 0.6476, 0.6541], ["O", 0.9785, 0.1009, 0.6217], ["O", 0.0197, 0.0348, 0.8049], ["O", 0.6732, 0.8361, 0.6268], ["O", 0.8598, 0.3899, 0.7486], ["O", 0.3695, 0.5849, 0.8705], ["P", 0.7209, 0.9174, 0.9255], ["P", 0.2309, 0.1151, 0.7313], ["N", 0.913, 0.1804, 0.8807], ["P", 0.0353, 0.0232, 0.6815], ["P", 0.3422, 0.7467, 0.8034], ["O", 0.8307, 0.3854, 0.6616], ["N", 0.2061, 0.8307, 0.6343], ["O", 0.0567, 0.4594, 0.8733], ["N", 0.2559, 0.7101, 0.7742]]}, "definitions": "The barrier for holes is the channel's valence edge less the insulator's, and that for electrons is the insulator's conduction edge less the channel's. By our own rule, the glass's valence edge passes over one filled level for every 20 anions, which in oxides usually puts it 0.2 to 0.7 eV under the highest, and with nitrogen can put it further. Its conduction edge passes over up to as many empty levels that are spread over fewer than ten atoms.", "run_times": ["r²SCAN and HSE06 on the channel's crystal (4 atoms): 11 s on 16 vCPUs (Intel Xeon).", "melt, quench and vibrations of the glass with PET-MAD, 6 runs (111 atoms): 2,135 to 3,174 s each on 4 vCPUs (AMD EPYC).", "r²SCAN relaxation of the glass in the DFT code, 4 runs (111 atoms): 310 to 670 s each on 16 vCPUs (AMD EPYC, Intel Xeon).", "levels of the glass in the DFT code, once with HSE06 and twice with dielectric-dependent PBE0, 4 runs (111 atoms): 219 to 534 s each on 16 vCPUs (AMD EPYC, Intel Xeon).", "r²SCAN relaxation of the glass in the DFT code, with no result, 2 runs: 648 to 773 s each on 16 vCPUs (AMD EPYC).", "melt and quench of the insulator on the channel with PET-MAD, 10 runs (296 atoms): 713 to 2,652 s each on 16 vCPUs (AMD EPYC, Intel Xeon).", "r²SCAN relaxation of the stack in the DFT code, 10 runs (386 atoms): 620 to 1,582 s each on 16 vCPUs (AMD EPYC, Intel Xeon)."]}